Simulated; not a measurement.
{"material": "amorphous Nb₀.₇Si₀.₃O₁.₄₃N₀.₆₁ on InP", "family": "amorphous insulators on silicon, germanium and other cubic channels", "design": {"channel": "InP", "host": "Nb", "guest": "Si", "share": 0.3, "nitrogen": 0.3}, "what": "one cell of amorphous Nb₀.₇Si₀.₃O₁.₄₃N₀.₆₁", "formula": "Nb24N20O50Si10", "method": "Quenched from the melt with the learned potential PET-MAD, which also gave the vibrations, and relaxed with its cell in r²SCAN (our DFT code). The gap with vibrations is from one snapshot, so its difference from the gap at rest is noisy. A gap is at Γ. It passes over one filled level for every 20 anions, and up to as many empty ones that are spread over fewer than ten atoms. The optical permittivity is from r²SCAN in VASP.", "check_against_measurements": {"summary": "This method failed its check, against internal photoemission from one group on 12 channels and photoemission from seven groups on silicon. Between channels, a change in the insulator's conduction edge over the channel's valence edge was 0.68 eV off (root mean square), where 0.5 was allowed and predicting no change gives 0.70. A change of insulator was 0.69 eV off for electrons, against 0.64, and 0.87 for holes, against 0.92. Without silica, both were about twice as far off as predicting no change. Against internal photoemission, the conduction edges of insulators other than silica lay 0.5 eV too low on silicon, on average, and 0.5 eV too high on germanium. Barriers for holes were 0.7 eV too high on average, and Al₂O₃'s and HfO₂'s on silicon 0.9 to 2.3 eV too high. Nine of the alloy channels weren't compared, SiGe among them. The channel's gap, which the barrier for electrons subtracts, is unchecked, as are the density, the permittivity and the bonds.", "properties": {}}, "caveats": ["By our own rule, a cell is partly crystallised if its cations' strongest Bragg peak is over half a perfect crystal's. Glassy ones have 0.15 to 0.4 of it, and some lie between.", "The hybrid's gaps of these glasses can miss those of real films by about 2 eV either way. Silica's is 9.9 eV against a measured 8.9 (Afanas'ev and Stesmans, 2000)."], "quench_ps": 14.1, "partly_crystallised": false, "gap_ev": {"r2scan": 2.599, "hse06": 3.402, "dielectric_dependent_pbe0": 4.246, "dielectric_dependent_pbe0_with_vibrations": 4.423}, "cations": {"Nb": {"anions_around": 5.0, "median_bond_angstrom": 1.938}, "Si": {"anions_around": 4.0, "median_bond_angstrom": 1.639}}, "largest_force_left_ev_angstrom": 0.06, "structure_from_learned_potential": {"lattice_angstrom": [[11.953, 0.0, 0.0], [0.0, 11.953, 0.0], [0.0, 0.0, 11.953]], "sites_fractional": [["Nb", 0.3338, 0.0966, 0.144], ["O", 0.36, 0.1514, 0.8045], ["O", 0.4939, 0.6264, 0.9776], ["Nb", 0.0325, 0.8901, 0.9612], ["O", 0.7532, 0.0301, 0.7186], ["N", 0.144, 0.3179, 0.8468], ["N", 0.5697, 0.2598, 0.034], ["O", 0.6606, 0.0074, 0.5194], ["N", 0.5274, 0.5924, 0.4226], ["O", 0.433, 0.791, 0.3578], ["O", 0.3645, 0.6107, 0.2003], ["O", 0.16, 0.6203, 0.3255], ["O", 0.5499, 0.3628, 0.46], ["N", 0.628, 0.9082, 0.2966], ["Si", 0.469, 0.4708, 0.4774], ["Nb", 0.5839, 0.2094, 0.4722], ["O", 0.3904, 0.2322, 0.2118], ["O", 0.4658, 0.1375, 0.4341], ["Nb", 0.295, 0.2887, 0.8758], ["Nb", 0.8604, 0.4316, 0.2251], ["O", 0.6027, 0.1777, 0.6289], ["Nb", 0.4139, 0.6109, 0.6833], ["Nb", 0.6932, 0.8653, 0.4355], ["O", 0.734, 0.712, 0.3849], ["N", 0.9823, 0.9615, 0.6319], ["O", 0.5661, 0.629, 0.7517], ["O", 0.3153, 0.9614, 0.2349], ["Si", 0.7586, 0.3491, 0.8462], ["N", 0.379, 0.8727, 0.8476], ["O", 0.7182, 0.0885, 0.074], ["O", 0.8121, 0.832, 0.1778], ["O", 0.0374, 0.9327, 0.3848], ["Nb", 0.356, 0.5693, 0.0451], ["Nb", 0.4423, 0.0206, 0.8391], ["N", 0.2909, 0.6071, 0.7783], ["Si", 0.6386, 0.387, 0.0488], ["N", 0.4245, 0.478, 0.6108], ["N", 0.9691, 0.0038, 0.8783], ["Si", 0.0525, 0.4051, 0.4045], ["Nb", 0.8123, 0.7041, 0.0844], ["O", 0.1053, 0.7964, 0.8458], ["Nb", 0.8507, 0.1835, 0.3667], ["Nb", 0.6167, 0.596, 0.8929], ["Si", 0.4784, 0.7215, 0.4651], ["Si", 0.0274, 0.5557, 0.5791], ["O", 0.3847, 0.7123, 0.5618], ["Nb", 0.4584, 0.8941, 0.2379], ["N", 0.2823, 0.4328, 0.1395], ["N", 0.2644, 0.6815, 0.9906], ["Si", 0.9601, 0.9667, 0.4931], ["Nb", 0.3236, 0.8438, 0.9884], ["Nb", 0.9133, 0.0484, 0.7354], ["Nb", 0.1501, 0.6469, 0.8287], ["N", 0.5077, 0.0504, 0.1879], ["O", 0.9272, 0.7742, 0.994], ["O", 0.8866, 0.3807, 0.878], ["O", 0.9312, 0.2091, 0.6895], ["N", 0.9741, 0.5022, 0.3302], ["N", 0.9042, 0.2806, 0.2629], ["O", 0.0119, 0.9331, 0.1294], ["O", 0.1121, 0.471, 0.5116], ["O", 0.9206, 0.4752, 0.6111], ["N", 0.6652, 0.44, 0.9131], ["O", 0.6683, 0.6561, 0.1613], ["N", 0.1569, 0.3717, 0.3112], ["O", 0.9386, 0.0992, 0.4686], ["O", 0.1863, 0.9159, 0.0093], ["Si", 0.6508, 0.1564, 0.9761], ["N", 0.3724, 0.4165, 0.9407], ["O", 0.9782, 0.738, 0.2822], ["O", 0.5308, 0.9887, 0.7082], ["O", 0.6769, 0.1705, 0.3294], ["O", 0.5775, 0.0644, 0.9109], ["O", 0.5807, 0.7938, 0.5212], ["O", 0.9753, 0.3107, 0.468], ["O", 0.8401, 0.0368, 0.2786], ["O", 0.7355, 0.2215, 0.8904], ["O", 0.7528, 0.3566, 0.711], ["O", 0.7692, 0.2619, 0.4947], ["O", 0.5371, 0.4521, 0.1167], ["O", 0.0704, 0.6082, 0.6953], ["O", 0.8493, 0.8892, 0.4586], ["Nb", 0.6604, 0.0518, 0.219], ["Nb", 0.2673, 0.5105, 0.2868], ["O", 0.7288, 0.6902, 0.9417], ["N", 0.2992, 0.2245, 0.0218], ["O", 0.1846, 0.1415, 0.1891], ["N", 0.0462, 0.3444, 0.0822], ["Nb", 0.9425, 0.8966, 0.2572], ["O", 0.0047, 0.6568, 0.4898], ["Nb", 0.8695, 0.3228, 0.6031], ["Nb", 0.6556, 0.6007, 0.3094], ["Si", 0.6379, 0.0471, 0.6489], ["Nb", 0.4213, 0.3275, 0.0837], ["N", 0.7381, 0.4723, 0.3162], ["O", 0.4457, 0.8207, 0.1028], ["O", 0.0775, 0.5449, 0.9275], ["O", 0.3618, 0.4518, 0.3938], ["Nb", 0.0356, 0.3926, 0.9328], ["O", 0.881, 0.5734, 0.124], ["O", 0.759, 0.378, 0.1038], ["Si", 0.0247, 0.6348, 0.3551], ["Nb", 0.1711, 0.3011, 0.1671], ["O", 0.3764, 0.0181, 0.0069]]}, "structure_after_r2scan": {"lattice_angstrom": [[12.038, 0.235, 0.26], [0.235, 11.871, 0.064], [0.26, 0.064, 12.083]], "sites_fractional": [["Nb", 0.3347, 0.1036, 0.1516], ["O", 0.3515, 0.1232, 0.8054], ["O", 0.494, 0.6287, 0.9703], ["Nb", 0.034, 0.8877, 0.9528], ["O", 0.7595, 0.0342, 0.7119], ["N", 0.1445, 0.3275, 0.8415], ["N", 0.5734, 0.2637, 0.0384], ["O", 0.6625, 0.0115, 0.5207], ["N", 0.5253, 0.5988, 0.4326], ["O", 0.4292, 0.8038, 0.3786], ["O", 0.375, 0.6128, 0.2375], ["O", 0.1552, 0.615, 0.3193], ["O", 0.5467, 0.3665, 0.4642], ["N", 0.6264, 0.9098, 0.3041], ["Si", 0.4657, 0.4776, 0.4853], ["Nb", 0.5822, 0.2107, 0.4769], ["O", 0.3825, 0.2431, 0.1996], ["O", 0.4654, 0.1434, 0.4436], ["Nb", 0.2893, 0.2646, 0.8689], ["Nb", 0.8563, 0.4318, 0.2204], ["O", 0.5976, 0.1791, 0.6335], ["Nb", 0.416, 0.6131, 0.7003], ["Nb", 0.6936, 0.8649, 0.4378], ["O", 0.7378, 0.7104, 0.3915], ["N", 0.9854, 0.9528, 0.6175], ["O", 0.5725, 0.6267, 0.7497], ["O", 0.3141, 0.9696, 0.2453], ["Si", 0.7633, 0.3452, 0.8477], ["N", 0.4025, 0.86, 0.8688], ["O", 0.7168, 0.0845, 0.0766], ["O", 0.8087, 0.8358, 0.1745], ["O", 0.0338, 0.923, 0.37], ["Nb", 0.3753, 0.5914, 0.0855], ["Nb", 0.4546, 0.0083, 0.848], ["N", 0.286, 0.6075, 0.7963], ["Si", 0.635, 0.3909, 0.0487], ["N", 0.4256, 0.4866, 0.6205], ["N", 0.9711, 0.9971, 0.863], ["Si", 0.0499, 0.3993, 0.3914], ["Nb", 0.8103, 0.7066, 0.0818], ["O", 0.1037, 0.7884, 0.8395], ["Nb", 0.8474, 0.182, 0.3621], ["Nb", 0.6211, 0.5999, 0.8904], ["Si", 0.4779, 0.7293, 0.4803], ["Si", 0.0212, 0.5505, 0.5638], ["O", 0.3897, 0.7211, 0.5851], ["Nb", 0.4568, 0.8983, 0.2522], ["N", 0.2922, 0.4479, 0.1303], ["N", 0.2762, 0.6979, 0.0357], ["Si", 0.9593, 0.9596, 0.4814], ["Nb", 0.3261, 0.851, 0.0056], ["Nb", 0.918, 0.0443, 0.7219], ["Nb", 0.1365, 0.6383, 0.8069], ["N", 0.506, 0.0549, 0.1959], ["O", 0.9261, 0.7755, 0.9923], ["O", 0.8897, 0.3716, 0.8792], ["O", 0.9397, 0.2039, 0.6749], ["N", 0.9714, 0.4982, 0.3196], ["N", 0.8997, 0.2787, 0.2557], ["O", 0.0099, 0.9316, 0.1196], ["O", 0.1068, 0.4636, 0.4953], ["O", 0.917, 0.4727, 0.6027], ["N", 0.6704, 0.4415, 0.914], ["O", 0.6678, 0.6623, 0.1726], ["N", 0.163, 0.3695, 0.3025], ["O", 0.9386, 0.0942, 0.456], ["O", 0.1851, 0.9222, 0.9888], ["Si", 0.6523, 0.1562, 0.9801], ["N", 0.3927, 0.3734, 0.9021], ["O", 0.9727, 0.7331, 0.2689], ["O", 0.5453, 0.9817, 0.7165], ["O", 0.675, 0.1718, 0.3328], ["O", 0.5789, 0.0672, 0.9182], ["O", 0.5813, 0.7983, 0.5275], ["O", 0.9742, 0.3059, 0.4567], ["O", 0.8383, 0.0366, 0.2752], ["O", 0.7394, 0.2175, 0.8927], ["O", 0.7604, 0.3524, 0.7138], ["O", 0.7684, 0.2595, 0.4963], ["O", 0.5238, 0.4592, 0.1022], ["O", 0.0737, 0.6014, 0.6716], ["O", 0.8479, 0.8883, 0.4544], ["Nb", 0.6562, 0.0528, 0.2229], ["Nb", 0.2665, 0.5023, 0.2961], ["O", 0.7256, 0.6938, 0.9466], ["N", 0.2903, 0.2254, 0.0231], ["O", 0.1807, 0.1504, 0.1929], ["N", 0.0473, 0.3559, 0.0831], ["Nb", 0.9381, 0.8956, 0.2469], ["O", 0.9939, 0.6528, 0.4768], ["Nb", 0.8699, 0.3189, 0.5955], ["Nb", 0.6573, 0.6052, 0.319], ["Si", 0.6425, 0.049, 0.6502], ["Nb", 0.4163, 0.332, 0.0536], ["N", 0.738, 0.4721, 0.323], ["O", 0.4478, 0.8183, 0.1243], ["O", 0.0644, 0.5512, 0.9188], ["O", 0.3548, 0.4608, 0.4127], ["Nb", 0.0333, 0.3962, 0.9316], ["O", 0.8801, 0.5722, 0.1161], ["O", 0.7481, 0.3872, 0.1111], ["Si", 0.0175, 0.6299, 0.3431], ["Nb", 0.1756, 0.3066, 0.1538], ["O", 0.3777, 0.0186, 0.0181]]}, "run_times": ["r²SCAN and HSE06 on the channel's crystal in our DFT code (8 atoms): 28 s on 16 vCPUs (AMD EPYC).", "melt, quench and vibrations of the glass with PET-MAD, 6 runs (104 atoms): 1,892 to 3,090 s each on 4 vCPUs (AMD EPYC).", "r²SCAN relaxation of the glass in our DFT code, 6 runs (104 atoms): 329 to 1,751 s each on 16 vCPUs (AMD EPYC, Intel Xeon).", "levels of the glass in our DFT code, once with HSE06 and twice with dielectric-dependent PBE0, 6 runs (104 atoms): 271 to 624 s each on 16 vCPUs (Intel Xeon).", "melt and quench of the insulator on the channel with PET-MAD, 10 runs (251 atoms): 1,198 to 1,576 s each on 16 vCPUs (AMD EPYC).", "r²SCAN relaxation of the stack in our DFT code, 10 runs (251 atoms): 214 to 502 s each on 16 vCPUs (AMD EPYC, Intel Xeon)."]}